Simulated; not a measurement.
{"fragment": "CH3", "formula": "CH3", "covered_by": "C*, 17 in the cell, or 12.1 a nm²", "face": "Al₃Ti(110)", "about": "Part of a network of reactions for the thermal atomic layer deposition of Al3Ti on itself. The slab was cut from the crystal at rev-vdW-DF2's lattice (a = 3.833, c = 8.610 Å), and is 8.1 Å thick, with its lowest 57% of atoms held and Al outermost. In rev-vdW-DF2 it had the lowest surface energy of 23 endings of 9 low-index faces that aren't polar, each in its smallest cell, at chemical potentials midway between those of the film's equilibria with its two neighbouring solids. In rev-vdW-DF2's tests of this slab with Cl, CO and an adatom, a finer k-mesh than the energies' moved an energy of adsorption by up to 0.03 eV (1.9%), a wider cell (where the site was the same) by 0.007 eV (0.5%), and more held layers by 0.07 eV (4.5%), where the percentages are of those energies' mean size.", "method": "Plane-wave PAW DFT in our DFT code. rev-vdW-DF2 made the structures and vibrations, from starts that learned potentials proposed, and r²SCAN+rVV10, optB88-vdW and RPBE are single points on those structures. optB88-vdW is close kin to rev-vdW-DF2, so their agreement shows little. RPBE has no dispersion, so it binds large fragments too weakly, to the slab and to each other. A star marks what is adsorbed. Energies are electronic, with no zero-point energy unless they say so. PET-MAD ran with D3 dispersion. The slab is Al66Ti18, with its lowest 48 atoms held, in a cell of 1.40 nm² by 25 Å, with a dipole correction. Its k-mesh is 2×2 shifted for structures and 3×3 shifted for energies, which are extrapolated from a Gaussian smearing of 0.2 eV. Each energy had a search for lower electronic states. rev-vdW-DF2's also tested for a magnet, and the other methods have spin only where it found one. In a bond or a structure the slab's atoms are marked (s) and the layer's (l), and z is from the slab's highest atom under the layer alone. Atoms count as bonded within 1.22 times the sum of their covalent radii plus 0.1 Å, and hollows of different stacking aren't told apart. Wavenumbers are with the slab held still, so by the reduced mass the stretch of a bond to one of its atoms is too low, by up to about half where that atom is much the lighter. The layer is held still too, so the stretch of a heavy atom's bond to one of its light atoms can be several times too low. The layer's copies are spectators, and whatever the equation names is added to them. Every structure has that same count, which stay whole on the slab but are arranged anew, and its energy is taken against the layer alone, as its own search arranged it, which needn't be the lowest way. What is added can squeeze the spectators into the rest of a small cell, which can cost more than on a wide face at this coverage. Only a metal atom that is added, bare or in a complex, may bond to spectators, and not if one of its ligands is their like. Any other bond to one counts as another species, and so as another step. Whether such a layer would form, or last at a process's temperature, isn't tested here.", "the_layer_alone_in_rev-vdW-DF2": {"copies_by_their_bonds": {"C to 4 Al and 1 Ti": 8, "C to 3 Al and 1 Ti": 6, "C to 4 Al and 2 Ti": 2, "C to 3 Al and 2 Ti": 1}, "copies_under_a_slab_atom": 11, "it_rebuilds_the_face": "It moves atoms of the slab by up to about 1.6 Å."}, "known_errors": ["Against 9 binding energies of H, O and small molecules on Ru, Rh and Ir, derived from measurements, the mean absolute error was 0.33 eV (29% of the mean size) in rev-vdW-DF2, 0.49 (43%) in r²SCAN+rVV10, 0.33 (29%) in optB88-vdW and 0.29 (25%) in RPBE. In rev-vdW-DF2, all of them were too strong. RPBE's error is mostly that of NH₃ and two alkanes, which it binds too weakly or not at all. In rev-vdW-DF2, 7 differences between them of over 0.2 eV (0.61 on average) were 25% off, and 100% had the right sign. So rev-vdW-DF2 missed our pass mark (0.2 eV and 25%, with differences under 50% off and 85% right in sign). Trends between faces are barely tested. No measured case had a halogen, a precursor or a large ligand, or was on Mo or a compound.", "That check is of clean faces. Among spectators only two values were checked, water's binding among O on Ru and CO's barrier to burning among O on Rh (with 0.44 of a layer, against the measured 0.5), and the mean absolute error was 0.18 eV (20% of the mean size) in rev-vdW-DF2, 0.33 (37%) in r²SCAN+rVV10, 0.18 (21%) in optB88-vdW and 0.27 (30%) in RPBE. These are too few for a pass.", "A lower arrangement may exist. A fragment that is no step's reactant has seldom had such a start.", "Of 161 random states and tops on covered faces, a search twice as long from another seed found one lower by over 0.1 eV for 29 (18%), by 1.12 eV at most, and only a higher one for 25. It found one for 1 of the 2 that had none.", "In 14 random cases with no spin in the narrower cells, VASP's r²SCAN+rVV10 gave the saddles' heights over their two ends within 0.008 eV of this program's on average (1.0% of their mean size), and 0.04 eV at worst."], "search": "The learned potential PET-MAD relaxed 124 starts, and then 64 changes to the lowest. Some were set aside, as two spectators came within bonding distance (48 starts); one of the slab's atoms left its site (10 starts); it bonded to a spectator (1 start). Another learned potential relaxed the lowest again. DFT relaxed 5 of the proposed structures. The given state is from one that was taken from the path of a step.", "reaction": "CH3(g) → CH3*", "its_energy_eV": {"covered": {"rev-vdW-DF2": -2.5, "r²SCAN+rVV10": -2.53, "optB88-vdW": -2.48, "RPBE": -2.08, "range": "0.45 eV, 19% of their mean size (0.05 eV without RPBE)", "signs": "agree"}, "clean": {"rev-vdW-DF2": -1.94, "r²SCAN+rVV10": -1.76, "optB88-vdW": -1.95, "RPBE": -1.61}}, "rise_from_the_clean_face_eV": {"rev-vdW-DF2": -0.57, "r²SCAN+rVV10": -0.77, "optB88-vdW": -0.53, "RPBE": -0.48, "range": "0.29 eV, 49% of their mean size (0.24 eV without RPBE)", "signs": "agree"}, "in_rev-vdW-DF2": {"bonded": "C to 2 Al", "bonded_on_the_clean_face": "C to 1 Al", "bonds_to_the_slab_Å": {"C1–Al(s)": [2.06, 2.3]}, "own_bonds_Å": {"C1–H2": 1.11, "C1–H3": 1.1, "C1–H4": 1.11}, "bader_charge_e": "not given, as its basins were doubtful", "work_function_eV": {"the_layer_alone": 4.05, "with_it": 3.76}, "wavenumbers_cm-1": "121 156 199 415 499 638 1214 1373 1386 2870 2924 3009", "to_the_nearest_spectators_Å": ["C1–C(l) 3.33", "C1–C(l) 3.49", "C1–C(l) 3.55"], "structure_Å": "C1 0.00 0.00 1.40; H2 0.53 -0.83 1.90; H3 0.45 0.95 1.73; H4 -1.00 -0.07 1.89; Al(s) -1.01 0.21 -0.39; Al(s) 1.47 -0.84 -0.16; C(l) 0.49 -0.03 -1.90; C(l) -1.91 1.86 -0.85; C(l) 0.99 -2.65 -0.75"}, "notes_on_the_results": {"doubts": ["CH3*, with the layer, moves an atom of the slab by about 2.03 Å, so it doesn't simply lie on the face as that was cut."]}, "run_times": ["a search for a fragment's layers with the learned potential PET-MAD (108 atoms): 3,898 s on 16 vCPUs (AMD EPYC).", "anneals by molecular dynamics, and relaxations with a learned potential, and not DFT (101 atoms): 121 s on one shared H100.", "relaxations with a learned potential, and not DFT, 2 runs (101 to 105 atoms): 2 s each on one shared H100.", "rev-vdW-DF2 relaxation of a slab in our DFT code, 10 runs (101 to 105 atoms): 63 to 346 s each on 16 vCPUs (AMD EPYC, Intel Xeon).", "rev-vdW-DF2 single point on a slab in our DFT code, with a search for lower electronic states, 6 runs (101 to 105 atoms): 23 to 326 s each on 16 vCPUs (AMD EPYC, Intel Xeon).", "a search for a fragment's poses with the learned potential PET-MAD (88 atoms): 124 s on 16 vCPUs (AMD EPYC).", "a search for a fragment's poses among spectators with the learned potential PET-MAD (105 atoms): 768 s on 16 vCPUs (AMD EPYC).", "r²SCAN+rVV10 single point on a slab in our DFT code, with a search for lower electronic states, 3 runs (101 to 105 atoms): 126 to 480 s each on 16 vCPUs (AMD EPYC, Intel Xeon).", "optB88-vdW single point on a slab in our DFT code, with a search for lower electronic states, 3 runs (101 to 105 atoms): 45 to 98 s each on 16 vCPUs (AMD EPYC, Intel Xeon).", "RPBE single point on a slab in our DFT code, with a search for lower electronic states, 3 runs (101 to 105 atoms): 36 to 78 s each on 16 vCPUs (AMD EPYC, Intel Xeon).", "rev-vdW-DF2 force constants of an adsorbate by finite differences in our DFT code (105 atoms): 533 s on 16 vCPUs (Intel Xeon)."]}